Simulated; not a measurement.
{"formula": "GaCrSbO6", "space_group": "P4_2nm", "property": "effective masses", "method": {"name": "r²SCAN+U without spin–orbit coupling or phonons, as the bare bands' conductivity masses, averaged over each edge's carriers at 300 K", "program": "The DFT code and BoltzTraP2 26.3.1"}, "notes": ["A carrier's mass is the harmonic mean over directions.", "The distance to the next band is the least at one k-point, among the states within 0.1 eV of the edge.", "The moments are held in their order, which a real crystal may have lost at 300 K. Another order, even of nearly the same energy, can halve or double a heavy mass.", "Values are capped at 50 mₑ. A heavier mass is only rough, and the interpolation's noise can make it far too light.", "These masses can depend strongly on the U, and with the same U two codes differed by a quarter in one of our tests. Real carriers in such a crystal may hop as small polarons, which are left out.", "The remaining notes are on the crystal's structure and ground state.", "r²SCAN+U can choose the wrong magnetic order, or give one to a crystal that really has none."], "caution": "Some of these results are doubtful; see the notes after them.", "structure": {"cell": {"a": 4.528, "c": 9.055}, "sites": [["Ga", "2a", 0, 0, 0], ["Cr", "2a", 0, 0, 0.3319], ["Sb", "2a", 0, 0, 0.6651], ["O", "4c", 0.1921, 0.1921, 0.1686], ["O", "4c", 0.1942, 0.1942, 0.4945], ["O", "4c", 0.2029, 0.2029, 0.8325]], "relaxed_in": "r²SCAN+U (U = 1 eV on Cr)", "starting_structure": "a calculated one from the Alexandria database"}, "values": {"electron_mass_mₑ": 5.6, "electron_masses_by_direction_mₑ": {"in the ab plane": 3.8, "along c": "over 50"}, "electron_density_of_states_mass_mₑ": 9.4, "effective_density_of_conduction_states_at_300_K_per_cm3": 7.3e+20, "distance_to_the_next_conduction_band_of_its_spin_eV": 0.0, "hole_mass_mₑ": 7.6, "hole_masses_by_direction_mₑ": {"in the ab plane": 6.7, "along c": 10}, "hole_density_of_states_mass_mₑ": 5.1, "effective_density_of_valence_states_at_300_K_per_cm3": 2.9e+20, "distance_to_the_next_valence_band_of_its_spin_eV": 0.02}, "ground_state": {"method": "r²SCAN+U", "program": "dft", "energy_above_hull_meV_per_atom": 27, "magnetic_order": "antiferromagnetic", "kind_of_order_is_decided_in_this_method": false}, "notes_on_the_results": {"notes": ["Electrons: 3.81 mₑ in the ab plane and 130 along c, with a harmonic mean of 5.63. Their density-of-states mass, with all bands and valleys, is 9.44 mₑ. At the edge's own wavevector, the next band of its spin lies 0.01 eV higher. Among the states within 0.1 eV of the edge, that vertical distance falls to zero.", "The gap of these bands, 0.84 eV, is well under HSE06's, 2.18, but HSE06 can overstate the gaps of such compounds, so either may be the nearer.", "The magnetic cell is twice as large as the crystal's primitive cell. That folds the bands, so the next band can be the same one, brought from another wavevector.", "The remaining notes are on the crystal's structure and ground state.", "The magnetic order is undecided, since the lowest states are too close to rank with confidence.", "The gap depends on the order: in r²SCAN+U and on the same k-points, another state, with a net moment of 2.0 μB per formula unit, has a gap that is 0.29 eV narrower.", "In our tests on oxides of tetravalent or pentavalent Cr, so narrow a gap in r²SCAN with a U was typically a quarter of HSE06's. So it may be several times too narrow, though the only one that we could set against measurement was too wide."], "on_the_method": {"known_error": "We have no test on magnets or on bands as narrow as its electrons' and holes', whose masses depend strongly on the functional and the U, and whose real carriers often hop as small polarons."}}, "run_times": {"this_property": ["r²SCAN+U single point with band energies, 7 runs (36 atoms, 100 k-points, spin-polarised): from 23 s (bands at 3 k-points) to 4.7 min (bands at 320 k-points) on 16 vCPUs (AMD EPYC), summing to 14 min.", "BoltzTraP2, band interpolation and Boltzmann transport (36 atoms, 12 bands, 221 irreducible k-points): 8 s on 4 vCPUs (Intel Xeon).", "Together these used 3.8 vCPU-hours."]}}